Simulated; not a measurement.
{"material": "amorphous Si₅₂Al₄₈ oxynitride with 20% N", "nominal_atomic_percent": {"Al": 18.46, "N": 12.31, "O": 49.23, "Si": 20.0}, "how_its_cells_were_made": "The learned potential PET-MAD-S 1.6 cooled 6 melts of about 98 atoms (starting temperature 3900 to 4300 K) at 85 to 95 K/ps, with its pressure corrected to DFT's, to 45% of their starting temperature, and then to 300 K in a few ps. VASP, in r²SCAN+rVV10 without spin, then relaxed each glass's atoms and volume at 0 K. Springs kept the hot anions from pairing. So fast a quench leaves more disorder than a real glass has, and the composition may really crystallise or unmix.", "cell": "Number 4 of 6. One cell's values scatter about the glass's.", "atoms_in_the_cell": {"Al": 18, "N": 12, "O": 47, "Si": 19}, "structure": {"method": "A learned potential's quench, last relaxed in r²SCAN+rVV10 by our DFT code.", "cubic_cell_side_angstrom": 10.609, "positions_angstrom": {"Al": [[5.14, 7.47, 4.39], [9.35, 9.19, 10.27], [4.44, 6.38, 7.12], [0.96, 5.26, 0.94], [8.82, 8.91, 2.56], [0.16, 6.19, 3.89], [10.49, 8.82, 7.01], [9.42, 3.59, 0.48], [3.81, 4.16, 0.6], [10.57, 0.95, 1.64], [4.45, 0.52, 6.42], [5.58, 3.35, 7.99], [7.66, 8.28, 5.59], [5.42, 6.77, 10.13], [0.74, 7.89, 2.01], [8.65, 6.7, 0.57], [9.48, 0.2, 4.43], [2.46, 2.83, 2.29]], "N": [[2.63, 0.93, 6.14], [8.04, 9.75, 0.85], [6.62, 6.8, 5.27], [4.31, 9.8, 7.72], [2.66, 6.31, 7.63], [5.17, 6.52, 2.74], [9.0, 7.88, 6.73], [1.8, 8.9, 6.73], [3.86, 7.25, 5.59], [5.84, 8.92, 3.37], [2.08, 0.42, 8.73], [4.0, 0.18, 2.6]], "O": [[6.72, 9.51, 9.1], [9.7, 5.28, 0.89], [8.65, 7.56, 9.55], [10.0, 2.64, 1.9], [9.91, 4.66, 3.81], [7.29, 3.06, 7.83], [5.43, 4.85, 6.9], [10.04, 8.05, 0.85], [1.35, 3.06, 3.62], [5.38, 3.7, 9.72], [6.52, 9.2, 6.55], [10.27, 9.58, 8.68], [8.3, 9.47, 4.34], [1.94, 9.07, 1.7], [5.44, 0.3, 0.18], [10.59, 10.3, 5.77], [1.07, 6.65, 5.29], [5.89, 4.13, 1.61], [10.48, 0.29, 0.04], [9.61, 1.94, 4.39], [6.95, 5.81, 10.54], [4.15, 5.74, 10.58], [7.75, 7.39, 2.03], [10.5, 3.54, 9.75], [1.69, 1.09, 2.01], [1.99, 3.84, 0.85], [0.21, 7.08, 8.19], [4.32, 2.07, 7.59], [8.46, 5.46, 8.12], [7.81, 3.24, 0.1], [9.97, 10.39, 2.76], [5.74, 8.25, 0.57], [1.44, 6.21, 10.26], [5.39, 0.53, 5.02], [3.65, 4.23, 2.59], [5.68, 4.36, 4.31], [7.85, 4.41, 5.73], [1.97, 9.91, 4.1], [9.94, 3.69, 7.1], [6.2, 1.09, 2.54], [3.96, 2.34, 1.05], [1.22, 6.22, 2.39], [5.4, 7.36, 8.4], [10.12, 7.78, 3.33], [10.29, 1.48, 8.25], [1.79, 3.04, 7.94], [2.34, 8.39, 9.29]], "Si": [[1.65, 10.27, 5.62], [6.13, 7.76, 2.17], [0.18, 3.03, 8.28], [8.37, 4.09, 7.22], [6.57, 4.2, 0.14], [5.11, 4.86, 2.88], [10.35, 3.13, 3.6], [5.76, 8.97, 7.91], [9.15, 6.93, 8.09], [2.64, 1.71, 7.64], [2.73, 9.5, 8.19], [6.58, 9.75, 0.08], [2.42, 10.31, 2.58], [0.42, 0.36, 9.12], [1.73, 6.89, 8.89], [6.47, 5.18, 5.48], [2.3, 7.18, 6.16], [5.46, 10.56, 3.53], [4.91, 1.1, 1.49]]}}, "density": {"method": "The volume that VASP's r²SCAN+rVV10 gave after the learned potential's quench.", "known_error": "It was 4% from the measured density (root mean square) in 45 oxide glasses and dense films.", "g_per_cm3": 2.7}, "thermal_conductivity": {"method": "Calculated by the harmonic theory of Allen and Feldman, in r²SCAN+rVV10 without spin, by our plane-wave PAW DFT code. That relaxed the cell's atoms again at its volume, to 0.003 eV/Å, and found its force constants by perturbation theory, at 500 eV and Γ. They were interpolated to 4×4×4 wavevectors, with the long-ranged forces of the Born charges. A mode's diffusivity sums its couplings to the others by the heat flux, and we gave that sum's delta function a Gaussian's standard deviation of 1.6 meV, which is four spacings of the lower half of the modes. The modes have Bose–Einstein statistics, and the structure is frozen at every temperature. Anharmonicity, the long free paths of sound waves, any electrons' heat and a film's interfaces are left out.", "known_error": "It usually reads low, and it failed its check on films. For about 55 bulk oxide glasses at room temperature, it gave a median 0.8 of the measured value, and 0.65 to 1.1 for eight in ten. About a quarter of those were measured as diffusivities, which we multiplied by our own heat capacities. For 19 oxide and nitride films the median was 0.8 too, but that range was 0.5 to 1.6, and it predicted the changes between one laboratory's films no better than assuming none. In–Zn and In–Ga–Zn oxides read 0.45 to 0.75, and no oxide of Hf or Zr could be checked. Other temperatures are nearly unchecked, and the cold values can be much lower still, as Si₃N₄'s was at 100 K.", "at_300_k_w_per_m_k": 1.04, "along_x_y_and_z_at_300_k_w_per_m_k": [1.05, 1.01, 1.06], "by_temperature_w_per_m_k": {"100 K": 0.434, "150 K": 0.66, "200 K": 0.827, "250 K": 0.95, "300 K": 1.04, "400 K": 1.16, "500 K": 1.24, "600 K": 1.28}}, "dielectric_response": {"method": "Perturbation theory in r²SCAN+rVV10 by our DFT code, on a shifted 2×2×2 mesh, with the ions' part from the harmonic modes at Γ. One soft mode can dominate that part in a cell.", "known_error": "These weren't themselves checked against measurements. In 356 oxide cells both constants were a median 2% above those of a method in VASP, whose static constant erred by about 25% against measured oxides. That one was 1.6 to 1.8 times too high for five of nine films with much La or Zr, and only 0.4 to 0.6 of the four highest measured constants, those of Nb₂O₅, SrTa₂O₆, LaLuO₃ and a bismuth borate.", "electronic_dielectric_constant": 2.71, "static_dielectric_constant": 6.42, "mean_born_charges_e": {"Al": 2.74, "N": -2.05, "O": -1.76, "Si": 3.06}}, "run_times": ["r²SCAN+rVV10 relaxation, perturbation theory with a field and Allen–Feldman sums in our DFT code (96 atoms): 320 s on 16 vCPUs (AMD EPYC)."]}